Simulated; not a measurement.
{"formula": "Ba7Ca2", "space_group": "P-31m", "property": "electric field gradients and quadrupole couplings", "method": {"name": "r²SCAN", "program": "dft", "known_error": "In our tests on 74 crystals, none a known magnet or with a U, 83 quadrupole couplings lay typically 10% from the measured ones, but small ones can be far off, and in four salts with nearly degenerate d orbitals Fe's Mössbauer splittings were mostly 1.6 to 3 times too large."}, "notes": ["The gradients are those of the magnetic state, whose order, uneven filling of the orbitals or slight distortion can give a site a gradient or an asymmetry that the structure's symmetry forbids."], "caution": "Some of these results are doubtful; see the notes after them.", "values": {"sites": null}, "structure": {"cell": {"a": 7.749, "c": 10.849}, "sites": [["Ba", "1a", 0, 0, 0], ["Ba", "6k", 0.3375, 0, 0.3207], ["Ca", "2c", "1/3", "2/3", 0]], "relaxed_in": "r²SCAN", "starting_structure": "a calculated one from the Alexandria database"}, "ground_state": {"method": "r²SCAN", "program": "dft", "energy_above_hull_meV_per_atom": 5, "magnetic_order": "ferrimagnetic", "kind_of_order_is_decided_in_this_method": false}, "notes_on_the_results": {"notes": ["The gradients are for atoms at rest. Vzz is the tensor's principal value of largest size, in 10²¹ V/m², and η its asymmetry. C_Q is the size of eQVzz/h, for ¹³⁷Ba, which has spin 3/2 and Q = +236 mb (Stone, IAEA, INDC(NDS)-0833, 2021). A site's number counts its element's sites in the structure's order. None is given as a value, since a gradient at Ba didn't settle.", "The gradient at Ba1 didn't settle, since its Vzz of about +3.95 changes by 2.86 on a coarser mesh of k-points.", "The gradient at Ba2 didn't settle, since its Vzz of about +2.48 changes by 2.29 on a coarser mesh of k-points.", "Vzz at other sites: Ca −0.67. Vzz at Ca is unsure, since it changes much with the k-points.", "At another element's site that isn't called unsure, a coarser mesh of k-points may change the gradient by up to a quarter, or by 0.04 × 10²¹ V/m² where it is small.", "The remaining notes are on the crystal's structure and ground state.", "The magnetic order is undecided, since a rougher run with opposed spins, which are slight within the atomic spheres, ended near or below parallel spins and wasn't followed up. DFT often gives a metal weak moments that the real one lacks, so this one's may not be real.", "In its magnetic order, a distortion shifts atoms by up to 0.03 Å, which is averaged out in the structure that is given."]}, "run_times": {"this_property": ["r²SCAN single point with electric field gradients, 2 runs (9 atoms, spin-polarised): 9.5 min (384 k-points) and 29 min (968 k-points) on 16 vCPUs (AMD EPYC)."]}}